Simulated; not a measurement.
{"formula": "BaSrCdSb2", "space_group": "Cmc2_1", "property": "band gap under pressure", "method": {"name": "r²SCAN+rVV10, from cells of slightly less and more volume with the shape and atoms relaxed, at 0 K", "program": "dft", "known_error": "In our tests of r²SCAN on nine mostly stiff crystals without moments, the gap's dE/d ln V was on average 1.0 eV from the measured one and its dE/dP 7 meV per GPa, though a soft crystal's error per GPa can be many times that."}, "notes": ["The slopes leave out spin–orbit coupling, which can change them.", "The remaining notes are on the crystal's structure and ground state.", "Without spin–orbit coupling, a narrow gap in r²SCAN+rVV10 of a compound of Sb, Te, Hg or Tl can be too wide as well as too narrow.", "With spin–orbit coupling a gap in r²SCAN+rVV10 is usually too narrow, so it needn't be nearer the real one than the gap without."], "values": {"gap_slope_with_pressure_meV_per_GPa": -101, "gap_slope_with_log_volume_eV": 3.29, "least_direct_gap_slope_with_log_volume_eV": 1.04, "hydrostatic_bulk_modulus_GPa": 32.6}, "structure": {"cell": {"a": 4.838, "b": 18.601, "c": 7.778}, "sites": [["Ba", "4a", 0, 0.2018, 0], ["Sr", "4a", 0, 0.023, 0.3094], ["Cd", "4a", 0, 0.4074, 0.1481], ["Sb", "4a", 0, 0.1669, 0.5499], ["Sb", "4a", 0, 0.4379, 0.5252]], "relaxed_in": "r²SCAN+rVV10", "starting_structure": "a calculated one, made by putting other elements into a structure from the Materials Project or the Crystallography Open Database and relaxing it with the learned potential PET-OMat"}, "ground_state": {"method": "r²SCAN+rVV10", "program": "dft", "energy_above_hull_meV_per_atom": 0, "band_gap_eV": 0.74, "band_gap_with_spin_orbit_eV": 0.57, "magnetic_order": "none"}, "notes_on_the_results": {"notes": ["With 2% less and more volume (steps of 0.02 in ln V), and the shape and atoms relaxed, the pressure changes by +0.68 and −0.62 GPa, which is a bulk modulus of 32.6 GPa. Each 1% of volume changes a by 0.13%, b by 0.23% and c by 0.63%.", "The r²SCAN+rVV10 gap changes by −66 meV when squeezed and by +65 meV when stretched, so dE/d ln V is 3.29 eV and dE/dP is −100.9 meV per GPa.", "The least direct gap changes by −24 meV when squeezed and by +17 meV when stretched, so its dE/d ln V is 1.04 eV and its dE/dP is −31.8 meV per GPa."]}, "run_times": {"this_property": ["r²SCAN+rVV10 relaxation in a fixed cell, 8 runs (10 atoms, 144 k-points): from 15 s (2 steps) to 48 s (3 steps) on 16 vCPUs (Intel Xeon), summing to 4.0 min.", "r²SCAN+rVV10 single point with band energies, 3 runs (10 atoms, bands at 17 k-points): from 30 s (60 k-points) to 33 s (80 k-points) on 4 vCPUs (Intel Xeon), summing to 95 s.", "Together these used 71 vCPU-minutes."]}}